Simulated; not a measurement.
{"formula": "Ba2ZnN", "space_group": "Pnma", "property": "electric field gradients and quadrupole couplings", "method": {"name": "r²SCAN+rVV10", "program": "dft", "known_error": "In our tests on 74 crystals, 83 quadrupole couplings of various elements lay typically 10% from the measured ones, and within 25% four times in five, though small ones can be far off."}, "notes": ["The gradients are for atoms at rest. Vzz is the tensor's principal value of largest size. A coupling is the size of eQVzz/h, for the isotope's tabulated quadrupole moment Q (Stone, IAEA, INDC(NDS)-0833, 2021). A site's number counts its element's sites in the structure's order."], "caution": "Some of these results are doubtful; see the notes after them.", "values": {"sites": {"Ba1": {"Vzz_1e21_V_per_m2": -26.6, "asymmetry": 0.02, "isotope": "137Ba", "quadrupole_coupling_size_MHz": 152, "highest_NQR_line_MHz": 75.9}, "Ba2": {"Vzz_1e21_V_per_m2": -21.7, "asymmetry": 0.97, "isotope": "137Ba", "quadrupole_coupling_size_MHz": 124, "highest_NQR_line_MHz": 70.8}, "Zn": {"Vzz_1e21_V_per_m2": -16.0, "asymmetry": 0.0, "isotope": "67Zn", "quadrupole_coupling_size_MHz": 47.2, "highest_NQR_line_MHz": 14.2}, "N": {"Vzz_1e21_V_per_m2": -1.38, "asymmetry": 0.93, "Vzz_axis": "at 89° to its shortest bond (to Zn)", "isotope": "14N", "quadrupole_coupling_size_MHz": 0.68, "highest_NQR_line_MHz": 0.669}}}, "structure": {"cell": {"a": 7.773, "b": 5.537, "c": 10.737}, "sites": [["Ba", "4c", 0.0402, 0.25, 0.2018], ["Ba", "4c", 0.1353, 0.25, 0.5816], ["Zn", "4c", 0.2112, 0.25, 0.9151], ["N", "4c", 0.3344, 0.25, 0.0701]], "relaxed_in": "r²SCAN+rVV10", "starting_structure": "a calculated one from the Alexandria database"}, "ground_state": {"method": "r²SCAN+rVV10", "program": "dft", "energy_above_hull_meV_per_atom": 85, "magnetic_order": "none"}, "notes_on_the_results": {"notes": ["By Löwdin's projections, N's p orbital along the axis of Vzz holds 1.46 electrons, and the two across it 1.44 each on average. These counts move charge from anions to cations, so they compare only between sites with like neighbours, and to about 0.03 electron. In our tests an imbalance of under 0.2 electron followed the gradient poorly.", "At Ba1, Ba2 and Zn, a coarser mesh of k-points may change the gradient by up to a quarter, or by 0.04 × 10²¹ V/m² where it is small.", "Where the asymmetry is near 1, Vzz's sign and axis say little."]}, "run_times": {"this_property": ["r²SCAN+rVV10 single point with electric field gradients, 2 runs (16 atoms): 17 s (210 k-points) and 21 s (400 k-points) on 16 vCPUs (AMD EPYC).", "r²SCAN+rVV10 single point (16 atoms, 210 k-points): 17 s on 16 vCPUs (AMD EPYC).", "Together these used 15 vCPU-minutes."]}}